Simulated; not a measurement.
{"formula": "SrIrF6", "space_group": "R-3", "property": "electric field gradients and quadrupole couplings", "method": {"name": "r²SCAN", "program": "dft", "known_error": "These runs use the DFT code's usual PAW data, as the ground state did."}, "notes": ["The gradients are for atoms at rest. Vzz is the tensor's principal value of largest size. A coupling is the size of eQVzz/h, for the isotope's tabulated quadrupole moment Q (Stone, IAEA, INDC(NDS)-0833, 2021).", "Spin–orbit coupling is left out, which can move the gradients at and beside Ir. In our tests it moved some heavy elements' by next to nothing, and Bi's in Bi₂Se₃ by over half.", "The gradients are those of the magnetic state, whose order, uneven filling of the orbitals or slight distortion can give a site a gradient or an asymmetry that the structure's symmetry forbids. Where it makes a site's atoms differ, the largest is given. An NQR line leaves out the hyperfine field of that order, which would split it.", "The gradient at Ir depends on how its open d shell is filled, which spin–orbit coupling, left out here, can change. In our tests on four salts of Fe with nearly degenerate d orbitals, the splittings were mostly 1.6 to 3 times too large.", "The remaining notes are on the crystal's structure and ground state.", "The magnetic orders were compared without spin–orbit coupling, which is strong on Ir, and can change which is lowest.", "r²SCAN can choose the wrong magnetic order, or give one to a crystal that really has none."], "caution": "The crystal's structure or ground state is in some doubt; see the notes after the results.", "structure": {"cell": {"a": 5.365, "c": 15.367}, "sites": [["Sr", "3a", 0, 0, 0], ["Ir", "3b", 0, 0, 0.5], ["F", "18f", 0.0526, 0.3659, 0.2417]], "relaxed_in": "r²SCAN", "starting_structure": "a calculated one, made by putting other elements into a structure from the Materials Project or the Crystallography Open Database and relaxing it with the learned potential PET-OMat"}, "values": {"sites": {"Sr": {"Vzz_1e21_V_per_m2": -0.83, "asymmetry": 0.0, "isotope": "87Sr", "quadrupole_coupling_size_MHz": 6.13, "highest_NQR_line_MHz": 1.02}, "Ir": {"Vzz_1e21_V_per_m2": 46.2, "asymmetry": 0.0, "Vzz_axis": "along c", "isotope": "191Ir", "quadrupole_coupling_size_MHz": 911, "highest_NQR_line_MHz": 455}, "F": {"Vzz_1e21_V_per_m2": 16.6, "asymmetry": 0.2}}}, "ground_state": {"method": "r²SCAN", "program": "dft", "energy_above_hull_meV_per_atom": 34, "magnetic_order": "ferromagnetic", "kind_of_order_is_decided_in_this_method": false}, "notes_on_the_results": {"notes": ["By Löwdin's projections in the DFT code, Ir's d orbitals hold 6.70 electrons, and dxy + dx²−y² − (dxz + dyz)/2 − dz² is +0.64, with z along the axis of Vzz. These counts move charge from anions to cations, so they compare only between sites with like neighbours, and to about 0.03 electron. A positive imbalance makes Vzz more positive, but uneven p orbitals, which aren't counted, often outweigh it.", "The gradient at Ir is less sure than the known error says.", "The remaining notes are on the crystal's structure and ground state.", "The crystal lies 34 meV per atom above another structure of this formula, one built by analogy with a form of BaIrF₆, in space group P-1.", "The magnetic order is undecided, since the lowest states are too close to rank with confidence.", "The gap depends on the order: in r²SCAN and on the same k-points, another state, with opposed spins and no net moment, has a gap that is 0.09 eV wider.", "Without a U, the gap in r²SCAN of a compound with moments on an open d shell can be several times too narrow.", "We don't give the band gap with spin–orbit coupling, which is in doubt."]}, "run_times": {"this_property": ["r²SCAN single point with electric field gradients (8 atoms, 400 k-points, spin-polarised): 69 s on 4 vCPUs (Intel Xeon).", "r²SCAN single point (8 atoms, 400 k-points, spin-polarised): 32 s on 4 vCPUs (AMD EPYC).", "Together these used 6.7 vCPU-minutes."]}}